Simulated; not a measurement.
{"formula": "LaPd2", "space_group": "P6/mmm", "property": "plasma frequency and Fermi velocity", "method": {"name": "r²SCAN", "program": "The DFT code and BoltzTraP2 26.3.1", "known_error": "In our tests on 28 metals, its plasma frequencies missed the measured ones by 13% in the median and were mostly too high, most of all in the magnets Fe and FeSn, at 1.7 and 2.6 times the measured."}, "notes": ["BoltzTraP2 interpolated the bands from 572 irreducible k-points. The sums over the Fermi surface are at 300 K, without spin–orbit coupling. The plasma frequency is Drude's, unscreened. All electrons are taken to have one mean free path λ, which isn't calculated. Correlations that make electrons heavier are left out."], "caution": "The crystal's structure or ground state is in some doubt; see the notes after the results.", "structure": {"cell": {"a": 4.519, "c": 3.828}, "sites": [["La", "1a", 0, 0, 0], ["Pd", "2d", "1/3", "2/3", 0.5]], "relaxed_in": "r²SCAN", "starting_structure": "a guess, made by putting other elements into a known structure and scaling its cell"}, "values": {"plasma_frequency_eV": 4.1, "rms_fermi_velocity_1e5_m_per_s": 5.25, "resistivity_times_mean_free_path_1e-16_ohm_m2": 16.4, "lowest_plasma_frequency_eV": 3.44, "highest_plasma_frequency_eV": 4.39, "resistivity_times_mean_free_path_along_best_axis_1e-16_ohm_m2": 13.4, "resistivity_times_mean_free_path_along_worst_axis_1e-16_ohm_m2": 29.1}, "ground_state": {"method": "r²SCAN", "program": "dft", "energy_above_hull_meV_per_atom": 85, "magnetic_order": "none"}, "notes_on_the_results": {"notes": ["The plasma frequency is 4.39 eV in the ab plane and 3.44 along c, with a root mean square of 4.10. On their own k-mesh, these sums have 0.53 states per eV and atom at the Fermi level.", "The resistivity times λ is 13.4 × 10⁻¹⁶ Ω m² in the ab plane and 29.1 along c, with a harmonic mean of 16.4.", "The remaining notes are on the crystal's structure and ground state.", "The crystal's relaxation moved far from the starting structure.", "Another structure of this formula, one from Alexandria in space group Cmcm, lies 63 meV per atom below the crystal."]}, "run_times": {"this_property": ["r²SCAN single point with band energies, 5 runs (3 atoms, 810 k-points): from 9 s (bands at 98 k-points) to 15 s (bands at 320 k-points) on 4 vCPUs (Intel Xeon), summing to 59 s.", "BoltzTraP2, band interpolation and Boltzmann transport, 3 runs (3 atoms, 2 bands): from 7 s (98 irreducible k-points) to 9 s (572 irreducible k-points) on 4 vCPUs (AMD EPYC), summing to 23 s.", "Together these used 5.5 vCPU-minutes."]}}